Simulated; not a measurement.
{"formula": "BiIn3S6", "space_group": "P2_1/m", "property": "shifts of the vibrations at Γ with pressure", "method": {"name": "harmonic modes at Γ, from force constants by displacements in r²SCAN+rVV10, in cells with 2% less and more volume, with the shape and atoms relaxed", "program": "The DFT code, with our own scripts for the modes and their slopes", "known_error": "In our tests on 14 insulators without moments, half of 62 measured slopes, all under 10 cm⁻¹ per GPa, were met within 0.4, and nine in ten within 1.1."}, "notes": ["A Grüneisen parameter is −d ln ν/d ln V, and a slope is that times the frequency over the bulk modulus, both at zero pressure and 0 K.", "Under 50 cm⁻¹ neither a Grüneisen parameter nor a slope counts as a value, since a small error in the forces can change them much.", "In our tests, two codes' Grüneisen parameters differed by up to 0.15 for lines above 170 cm⁻¹, and mostly by up to 0.4 for those from 90 to 150, and none under 90 was compared. For a line near 90 cm⁻¹ that pressure softens fast, they were −5.9 and −4.4.", "Polar modes are taken at their transverse frequencies.", "The cell's angles change too, so the axes' changes needn't add up to the volume's.", "The vibrations are calculated without spin–orbit coupling, which can shift them with such heavy atoms.", "The remaining notes are on the crystal's structure and ground state.", "Without spin–orbit coupling, the gap in r²SCAN+rVV10 of a compound of Pb, Bi or Po can be far wider than the real one, as it is in PbTe and Bi₂Te₃.", "With spin–orbit coupling a gap in r²SCAN+rVV10 is usually too narrow, so it needn't be nearer the real one than the gap without."], "caution": "Some of these results are doubtful; see the notes after them.", "values": {"highest_mode_slope_cm-1_per_GPa": 7.3, "highest_mode_gruneisen_parameter": 0.66, "least_gruneisen_parameter_of_modes_from_50_cm-1": -0.5, "modes": [{"frequency_cm-1": 27, "symmetry": "Bu", "allowed_in": "infrared", "gruneisen_parameter": null, "slope_cm-1_per_GPa": null, "kinetic_energy_and_motion": "In 69%, S 24%"}, {"frequency_cm-1": 37, "symmetry": "Bg", "allowed_in": "Raman", "gruneisen_parameter": null, "slope_cm-1_per_GPa": null, "kinetic_energy_and_motion": "Bi 75%, In 21%"}, {"frequency_cm-1": 39, "symmetry": "Au", "allowed_in": "infrared", "gruneisen_parameter": null, "slope_cm-1_per_GPa": null, "kinetic_energy_and_motion": "In 69%, S 30%"}, {"frequency_cm-1": 46, "symmetry": "Au", "allowed_in": "infrared", "gruneisen_parameter": null, "slope_cm-1_per_GPa": null, "kinetic_energy_and_motion": "Bi 61%, In 28%"}, {"frequency_cm-1": 47, "symmetry": "Ag", "allowed_in": "Raman", "gruneisen_parameter": null, "slope_cm-1_per_GPa": null, "kinetic_energy_and_motion": "In 68%, Bi 19%"}, {"frequency_cm-1": 47, "symmetry": "Bg", "allowed_in": "Raman", "gruneisen_parameter": null, "slope_cm-1_per_GPa": null, "kinetic_energy_and_motion": "In 66%, Bi 18%, S 16%"}, {"frequency_cm-1": 49, "symmetry": "Ag", "allowed_in": "Raman", "gruneisen_parameter": null, "slope_cm-1_per_GPa": null, "kinetic_energy_and_motion": "Bi 48%, In 40%"}, {"frequency_cm-1": 52, "symmetry": "Bu", "allowed_in": "infrared", "gruneisen_parameter": 3.2, "slope_cm-1_per_GPa": 5.1, "kinetic_energy_and_motion": "In 54%, Bi 26%, S 21%"}, {"frequency_cm-1": 56, "symmetry": "Au", "allowed_in": "infrared", "gruneisen_parameter": 0.7, "slope_cm-1_per_GPa": 1.1, "kinetic_energy_and_motion": "In 82%"}, {"frequency_cm-1": 58, "symmetry": "Ag", "allowed_in": "Raman", "gruneisen_parameter": -0.5, "slope_cm-1_per_GPa": -0.9, "kinetic_energy_and_motion": "In 85%"}, {"frequency_cm-1": 60, "symmetry": "Bu", "allowed_in": "infrared", "gruneisen_parameter": 2.1, "slope_cm-1_per_GPa": 3.9, "kinetic_energy_and_motion": "In 52%, Bi 33%, S 15%"}, {"frequency_cm-1": 71, "symmetry": "Bg", "allowed_in": "Raman", "gruneisen_parameter": 0.7, "slope_cm-1_per_GPa": 1.5, "kinetic_energy_and_motion": "In 79%, S 17%"}, {"frequency_cm-1": 73, "symmetry": "Bg", "allowed_in": "Raman", "gruneisen_parameter": -0.1, "slope_cm-1_per_GPa": -0.3, "kinetic_energy_and_motion": "In 85%"}, {"frequency_cm-1": 78, "symmetry": "Ag", "allowed_in": "Raman", "gruneisen_parameter": 0.6, "slope_cm-1_per_GPa": 1.6, "kinetic_energy_and_motion": "In 66%, Bi 21%"}, {"frequency_cm-1": 85, "symmetry": "Bu", "allowed_in": "infrared", "gruneisen_parameter": 1.0, "slope_cm-1_per_GPa": 2.6, "kinetic_energy_and_motion": "In 70%, S 23%"}, {"frequency_cm-1": 90, "symmetry": "Bu", "allowed_in": "infrared", "gruneisen_parameter": 0.9, "slope_cm-1_per_GPa": 2.6, "kinetic_energy_and_motion": "In 41%, Bi 30%, S 29%"}, {"frequency_cm-1": 99, "symmetry": "Au", "allowed_in": "infrared", "gruneisen_parameter": 1.6, "slope_cm-1_per_GPa": 4.9, "kinetic_energy_and_motion": "S 80%; stretches Bi–S and In–S"}, {"frequency_cm-1": 100, "symmetry": "Ag", "allowed_in": "Raman", "gruneisen_parameter": 1.1, "slope_cm-1_per_GPa": 3.4, "kinetic_energy_and_motion": "In 41%, Bi 33%, S 26%"}, {"frequency_cm-1": 103, "symmetry": "Ag", "allowed_in": "Raman", "gruneisen_parameter": 0.7, "slope_cm-1_per_GPa": 2.2, "kinetic_energy_and_motion": "In 46%, Bi 39%"}, {"frequency_cm-1": 112, "symmetry": "Ag", "allowed_in": "Raman", "gruneisen_parameter": 0.9, "slope_cm-1_per_GPa": 3.2, "kinetic_energy_and_motion": "S 44%, In 33%, Bi 22%"}, {"frequency_cm-1": 114, "symmetry": "Bu", "allowed_in": "infrared", "gruneisen_parameter": 0.7, "slope_cm-1_per_GPa": 2.4, "kinetic_energy_and_motion": "In 55%, S 40%"}, {"frequency_cm-1": 130, "symmetry": "Ag", "allowed_in": "Raman", "gruneisen_parameter": 0.2, "slope_cm-1_per_GPa": 1.0, "kinetic_energy_and_motion": "In 68%, S 27%"}, {"frequency_cm-1": 135, "symmetry": "Au", "allowed_in": "infrared", "gruneisen_parameter": 3.2, "slope_cm-1_per_GPa": 13.4, "kinetic_energy_and_motion": "S 91%; stretches In–S"}, {"frequency_cm-1": 152, "symmetry": "Bu", "allowed_in": "infrared", "gruneisen_parameter": -0.1, "slope_cm-1_per_GPa": -0.6, "kinetic_energy_and_motion": "S 75%, Bi 19%"}, {"frequency_cm-1": 158, "symmetry": "Bg", "allowed_in": "Raman", "gruneisen_parameter": 2.0, "slope_cm-1_per_GPa": 10.1, "kinetic_energy_and_motion": "S 99%; stretches In–S and Bi–S"}, {"frequency_cm-1": 178, "symmetry": "Ag", "allowed_in": "Raman", "gruneisen_parameter": 0.46, "slope_cm-1_per_GPa": 2.6, "kinetic_energy_and_motion": "S 73%, In 27%"}, {"frequency_cm-1": 182, "symmetry": "Bu", "allowed_in": "infrared", "gruneisen_parameter": -0.44, "slope_cm-1_per_GPa": -2.5, "kinetic_energy_and_motion": "S 68%, In 27%"}, {"frequency_cm-1": 191, "symmetry": "Bg", "allowed_in": "Raman", "gruneisen_parameter": 1.03, "slope_cm-1_per_GPa": 6.2, "kinetic_energy_and_motion": "S 97%; stretches Bi–S and In–S"}, {"frequency_cm-1": 207, "symmetry": "Ag", "allowed_in": "Raman", "gruneisen_parameter": 0.39, "slope_cm-1_per_GPa": 2.5, "kinetic_energy_and_motion": "S 70%, In 30%"}, {"frequency_cm-1": 207, "symmetry": "Bu", "allowed_in": "infrared", "gruneisen_parameter": 0.33, "slope_cm-1_per_GPa": 2.1, "kinetic_energy_and_motion": "S 76%, In 22%; stretches In–S and Bi–S"}, {"frequency_cm-1": 211, "symmetry": "Ag", "allowed_in": "Raman", "gruneisen_parameter": 0.2, "slope_cm-1_per_GPa": 1.3, "kinetic_energy_and_motion": "S 82%, In 15%"}, {"frequency_cm-1": 212, "symmetry": "Bg", "allowed_in": "Raman", "gruneisen_parameter": 0.58, "slope_cm-1_per_GPa": 3.9, "kinetic_energy_and_motion": "S 96%; stretches Bi–S and In–S"}, {"frequency_cm-1": 220, "symmetry": "Au", "allowed_in": "infrared", "gruneisen_parameter": 0.51, "slope_cm-1_per_GPa": 3.5, "kinetic_energy_and_motion": "S 96%; stretches In–S and Bi–S"}, {"frequency_cm-1": 225, "symmetry": "Ag", "allowed_in": "Raman", "gruneisen_parameter": 0.52, "slope_cm-1_per_GPa": 3.7, "kinetic_energy_and_motion": "S 89%; stretches In–S"}, {"frequency_cm-1": 226, "symmetry": "Bu", "allowed_in": "infrared", "gruneisen_parameter": -0.32, "slope_cm-1_per_GPa": -2.3, "kinetic_energy_and_motion": "S 83%; stretches In–S"}, {"frequency_cm-1": 236, "symmetry": "Bu", "allowed_in": "infrared", "gruneisen_parameter": -0.07, "slope_cm-1_per_GPa": -0.6, "kinetic_energy_and_motion": "S 87%; stretches In–S"}, {"frequency_cm-1": 251, "symmetry": "Bu", "allowed_in": "infrared", "gruneisen_parameter": -0.44, "slope_cm-1_per_GPa": -3.5, "kinetic_energy_and_motion": "S 81%, In 18%; stretches In–S"}, {"frequency_cm-1": 254, "symmetry": "Au", "allowed_in": "infrared", "gruneisen_parameter": 1.09, "slope_cm-1_per_GPa": 8.7, "kinetic_energy_and_motion": "S 80%, In 20%; stretches In–S"}, {"frequency_cm-1": 254, "symmetry": "Ag", "allowed_in": "Raman", "gruneisen_parameter": 0.36, "slope_cm-1_per_GPa": 2.9, "kinetic_energy_and_motion": "S 91%; stretches In–S"}, {"frequency_cm-1": 256, "symmetry": "Bg", "allowed_in": "Raman", "gruneisen_parameter": 1.01, "slope_cm-1_per_GPa": 8.1, "kinetic_energy_and_motion": "S 81%, In 19%; stretches In–S"}, {"frequency_cm-1": 258, "symmetry": "Au", "allowed_in": "infrared", "gruneisen_parameter": 0.19, "slope_cm-1_per_GPa": 1.5, "kinetic_energy_and_motion": "S 84%, In 16%; stretches In–S"}, {"frequency_cm-1": 261, "symmetry": "Bu", "allowed_in": "infrared", "gruneisen_parameter": -0.07, "slope_cm-1_per_GPa": -0.6, "kinetic_energy_and_motion": "S 77%, In 23%; stretches In–S"}, {"frequency_cm-1": 263, "symmetry": "Ag", "allowed_in": "Raman", "gruneisen_parameter": -0.04, "slope_cm-1_per_GPa": -0.3, "kinetic_energy_and_motion": "S 92%"}, {"frequency_cm-1": 266, "symmetry": "Bg", "allowed_in": "Raman", "gruneisen_parameter": 0.71, "slope_cm-1_per_GPa": 6.0, "kinetic_energy_and_motion": "S 86%; stretches In–S"}, {"frequency_cm-1": 267, "symmetry": "Au", "allowed_in": "infrared", "gruneisen_parameter": 0.6, "slope_cm-1_per_GPa": 5.0, "kinetic_energy_and_motion": "S 88%; stretches In–S"}, {"frequency_cm-1": 271, "symmetry": "Ag", "allowed_in": "Raman", "gruneisen_parameter": 0.24, "slope_cm-1_per_GPa": 2.1, "kinetic_energy_and_motion": "S 91%"}, {"frequency_cm-1": 280, "symmetry": "Bg", "allowed_in": "Raman", "gruneisen_parameter": -0.03, "slope_cm-1_per_GPa": -0.3, "kinetic_energy_and_motion": "S 90%; stretches In–S"}, {"frequency_cm-1": 285, "symmetry": "Bu", "allowed_in": "infrared", "gruneisen_parameter": 0.33, "slope_cm-1_per_GPa": 2.9, "kinetic_energy_and_motion": "S 93%; stretches In–S"}, {"frequency_cm-1": 288, "symmetry": "Ag", "allowed_in": "Raman", "gruneisen_parameter": 0.48, "slope_cm-1_per_GPa": 4.3, "kinetic_energy_and_motion": "S 90%; stretches In–S"}, {"frequency_cm-1": 290, "symmetry": "Ag", "allowed_in": "Raman", "gruneisen_parameter": 0.05, "slope_cm-1_per_GPa": 0.5, "kinetic_energy_and_motion": "S 92%; stretches In–S"}, {"frequency_cm-1": 293, "symmetry": "Bu", "allowed_in": "infrared", "gruneisen_parameter": 0.39, "slope_cm-1_per_GPa": 3.6, "kinetic_energy_and_motion": "S 90%; stretches In–S"}, {"frequency_cm-1": 298, "symmetry": "Bu", "allowed_in": "infrared", "gruneisen_parameter": 0.25, "slope_cm-1_per_GPa": 2.3, "kinetic_energy_and_motion": "S 82%, In 16%; stretches In–S"}, {"frequency_cm-1": 299, "symmetry": "Ag", "allowed_in": "Raman", "gruneisen_parameter": 0.2, "slope_cm-1_per_GPa": 1.9, "kinetic_energy_and_motion": "S 86%; stretches In–S"}, {"frequency_cm-1": 304, "symmetry": "Bu", "allowed_in": "infrared", "gruneisen_parameter": 0.2, "slope_cm-1_per_GPa": 1.9, "kinetic_energy_and_motion": "S 90%; stretches Bi–S and In–S"}, {"frequency_cm-1": 308, "symmetry": "Ag", "allowed_in": "Raman", "gruneisen_parameter": 0.39, "slope_cm-1_per_GPa": 3.8, "kinetic_energy_and_motion": "S 91%; stretches In–S"}, {"frequency_cm-1": 345, "symmetry": "Bu", "allowed_in": "infrared", "gruneisen_parameter": 0.68, "slope_cm-1_per_GPa": 7.3, "kinetic_energy_and_motion": "S 93%; stretches In–S"}, {"frequency_cm-1": 351, "symmetry": "Ag", "allowed_in": "Raman", "gruneisen_parameter": 0.66, "slope_cm-1_per_GPa": 7.3, "kinetic_energy_and_motion": "S 91%; stretches In–S"}], "bulk_modulus_GPa": 32, "percent_change_of_axes_for_1_percent_of_volume": {"a": 0.2, "b": 0.13, "c": 0.32}}, "structure": {"cell": {"a": 10.711, "b": 3.869, "c": 12.47, "beta": 116.81}, "sites": [["Bi", "2e", 0.1004, 0.25, 0.4104], ["In", "2e", 0.2775, 0.25, 0.7884], ["In", "2e", 0.4703, 0.25, 0.3624], ["In", "2e", 0.8807, 0.25, 0.0341], ["S", "2e", 0.0267, 0.25, 0.763], ["S", "2e", 0.1518, 0.25, 0.1072], ["S", "2e", 0.4869, 0.25, 0.7484], ["S", "2e", 0.6606, 0.25, 0.5795], ["S", "2e", 0.664, 0.25, 0.0651], ["S", "2e", 0.8494, 0.25, 0.4053]], "relaxed_in": "r²SCAN+rVV10", "starting_structure": "a calculated one from the Alexandria database"}, "ground_state": {"method": "r²SCAN+rVV10", "program": "dft", "energy_above_hull_meV_per_atom": 25, "magnetic_order": "none"}, "notes_on_the_results": {"notes": ["In its harmonic spectrum, by frozen waves, a mode at Γ or on the zone's boundary is too soft, beside the calculation's noise, to be sure of its frequency or that it's real."]}, "run_times": {"this_property": ["r²SCAN+rVV10 relaxation in a fixed cell, 7 runs (20 atoms, 84 k-points): from 21 s (4 steps) to 51 s (7 steps) on 16 vCPUs (AMD EPYC), summing to 4.2 min.", "r²SCAN+rVV10 finite-difference Γ-point phonons with their ground state, 3 runs (20 atoms, 40 k-points): 2.1 to 3.2 min each on 16 vCPUs (AMD EPYC), summing to 8.5 min.", "Together these used 3.4 vCPU-hours."]}}